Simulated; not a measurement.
{"formula": "Rb6Si2O7", "space_group": "P2_1/c", "property": "Seebeck coefficient against doping and temperature", "of": {"carriers": "electrons"}, "method": {"name": "Boltzmann equation at a constant relaxation time, on r²SCAN's bands with spin–orbit coupling", "program": "The DFT code and BoltzTraP2 26.3.1", "known_error": "In our only tests with gaps over 1 eV in r²SCAN, on three oxides and TiCoSb, whose gaps reach 2.2 eV, it fell short of all 14 measured coefficients, typically by a third. Our checks add no k-points between the lines that a note describes, so a value can occasionally be off by several times what they show, above all where many bands cross near an edge, as in a supercell."}, "notes": ["Each mass is that of one parabolic band with as many electrons and the same conductivity or Seebeck coefficient.", "The values without an axis are for grains of all orientations side by side. In so low a symmetry the axes are the conductivity's principal ones, which are found anew at each doping and temperature.", "While one sign of carrier conducts, the coefficient depends on how the relaxation time changes with energy, and not on its length. The second set of values has scattering in proportion to the density of states, which in doped crystals missed measurements by more, nearly always falling short, and sometimes had the wrong sign.", "The highest power factor is sought among the dopings of 10¹⁷ to 10²¹ per cm³ that give the coefficient the carriers' own sign, and leave the Fermi level within 0.5 eV of the gap.", "Doping only moves the Fermi level in the static crystal's bands, which is crude at 10²¹ per cm³. Phonon drag and polarons are left out, and whether the crystal can be so doped or so heated isn't calculated.", "The remaining notes are on the crystal's structure and ground state.", "The gap in r²SCAN is typically 20 to 30% too narrow, by our tests."], "values": {"net_doping_per_cm3": [1e+18, 1e+19, 1e+20, 1e+21], "seebeck_coefficient_microvolt_per_K": {"300 K": [-387, -198, -61, null], "600 K": [-477, -282, -112, null], "900 K": [-531, -334, -153, null]}, "seebeck_coefficient_with_scattering_by_density_of_states_microvolt_per_K": {"300 K": [-342, -158, -38, null], "600 K": [-430, -237, -77, null], "900 K": [-481, -285, -110, null]}, "seebeck_coefficient_by_axis_microvolt_per_K": {"best conducting": {"300 K": [-387, -198, -61, null], "600 K": [-477, -282, -112, null], "900 K": [-531, -334, -154, null]}, "second": {"300 K": [-387, -198, -61, null], "600 K": [-477, -282, -113, null], "900 K": [-531, -334, -153, null]}, "third": {"300 K": [-387, null, -61, null], "600 K": [-477, -282, -113, null], "900 K": [-531, -334, -153, null]}}, "conductivity_over_relaxation_time_1e18_per_ohm_m_s": {"300 K": [0.063, 0.63, 6.0, null], "600 K": [0.061, 0.61, 5.9, null], "900 K": [0.06, 0.59, 5.7, null]}, "conductivity_over_relaxation_time_by_axis_1e18_per_ohm_m_s": {"best conducting": {"300 K": [0.066, 0.66, 6.3, null], "600 K": [0.065, 0.64, 6.2, null], "900 K": [0.063, 0.62, 6.0, null]}, "second": {"300 K": [0.063, 0.62, 5.9, null], "600 K": [0.061, 0.6, 5.8, null], "900 K": [0.059, 0.59, 5.7, null]}, "third": {"300 K": [0.061, null, 5.7, null], "600 K": [0.059, 0.59, 5.6, null], "900 K": [0.057, 0.57, 5.5, null]}}, "fermi_level_above_the_conduction_band_bottom_eV": {"300 K": [-0.05, 0.02, 0.17, null], "600 K": [-0.16, -0.03, 0.16, null], "900 K": [-0.28, -0.1, 0.13, null]}, "conductivity_mass_in_electron_masses": {"300 K": [0.45, 0.45, 0.47, null], "600 K": [0.46, 0.46, 0.48, null], "900 K": [0.47, 0.47, 0.49, null]}, "seebeck_mass_in_electron_masses": {"300 K": [0.44, 0.44, 0.45, null], "600 K": [0.44, 0.44, 0.45, null], "900 K": [0.45, 0.45, 0.45, null]}, "highest_power_factor_over_relaxation_time_1e10_W_per_m_K2_s": {"300 K": 2.7, "600 K": 7.6, "900 K": 14}, "doping_at_that_power_factor_per_cm3": {"300 K": 3e+19, "600 K": 7e+19, "900 K": 1e+20}, "seebeck_coefficient_at_that_power_factor_microvolt_per_K": {"300 K": -132, "600 K": -134, "900 K": -135}, "gap_of_these_bands_eV": 3.89}, "structure": {"cell": {"a": 6.755, "b": 9.21, "c": 11.32, "beta": 125.57}, "sites": [["Rb", "4e", 0.1089, 0.2226, 0.2239], ["Rb", "4e", 0.293, 0.5257, 0.0458], ["Rb", "4e", 0.4801, 0.1477, 0.0915], ["Si", "4e", 0.1666, 0.6316, 0.6234], ["O", "2a", 0, 0, 0], ["O", "4e", 0.0039, 0.2234, 0.4346], ["O", "4e", 0.2296, 0.5779, 0.7789], ["O", "4e", 0.4116, 0.6555, 0.6288]], "relaxed_in": "r²SCAN", "starting_structure": "a measured one from the Crystallography Open Database"}, "ground_state": {"method": "r²SCAN", "program": "dft", "energy_above_hull_meV_per_atom": 0, "magnetic_order": "none"}, "notes_on_the_results": {"notes": ["The bands have a gap of 3.89 eV, against a gap of 3.89 eV without spin–orbit coupling.", "Within 0.3 eV of their bottom, the conduction bands have minima at Γ (one valley).", "The sums count the calculated bands' states within 1.2 eV of the band edges, with BoltzTraP2's limit on the Fermi function's argument (fd._FD_XMAX) set to 60. For the second set, our script finds the mean squared velocity at each energy in bins of 0.005 meV, on up to eight randomly shifted k-meshes.", "BoltzTraP2 interpolated the bands from 359 k-points that symmetry leaves distinct, and misses further points near the edges by about 1 meV. The crystal's lattice planes lie up to 9.2 Å apart, so each k-point near a band edge was put on a line of 12 across the zone, at right angles to those planes. As a check, the sums were repeated with lines of half as many, and with a Fourier series that is smoother from one line to the next, each time with other random shifts. That changes the given tables of Seebeck coefficients and conductivities by 5% or less, with a coefficient's size taken as at least 86 μV/K and at most 500. Any that it changes by over 5%, or doesn't give, is null, as is an axis's coefficient wherever its conductivity is. So is any mass or power factor that rests on one, or itself changes by over 10%, or whose best doping isn't settled.", "A Seebeck coefficient is also null where the Fermi level would lie over 0.5 eV beyond the gap, which wasn't calculated."]}, "run_times": {"this_property": ["r²SCAN+SOC single point with band energies, 3 runs (30 atoms, 16 k-points): from 50 s (bands at 26 k-points) to 2.4 min (bands at 74 k-points) on 16 vCPUs (Intel Xeon), summing to 4.5 min.", "r²SCAN+SOC single point with band energies, 2 runs (30 atoms, 16 k-points): 2.6 min (bands at 124 k-points) and 7.5 min (bands at 123 k-points) on 16 vCPUs (Intel Xeon).", "BoltzTraP2, band interpolation and Boltzmann transport, 3 runs (30 atoms, 16 bands): from 15 s (359 irreducible k-points) to 21 s (259 irreducible k-points) on 4 vCPUs (AMD EPYC), summing to 51 s.", "BoltzTraP2, band interpolation and search for valleys (30 atoms, 16 bands, 118 irreducible k-points): 3 s on 4 vCPUs (AMD EPYC).", "Together these used 3.9 vCPU-hours."]}}